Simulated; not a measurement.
{"formula": "YNi5B2", "space_group": "Immm", "property": "plasma frequency and Fermi velocity", "method": {"name": "r²SCAN", "program": "The DFT code and BoltzTraP2 26.3.1", "known_error": "In our tests on 28 metals, its plasma frequencies missed the measured ones by 13% in the median and were mostly too high, most of all in the magnets Fe and FeSn, at 1.7 and 2.6 times the measured."}, "notes": ["BoltzTraP2 interpolated the bands from 356 irreducible k-points. The sums over the Fermi surface are at 300 K, without spin–orbit coupling. The plasma frequency is Drude's, unscreened. All electrons are taken to have one mean free path λ, which isn't calculated. Correlations that make electrons heavier are left out."], "values": {"plasma_frequency_eV": 4.29, "rms_fermi_velocity_1e5_m_per_s": 3.98, "resistivity_times_mean_free_path_1e-16_ohm_m2": 11.3, "lowest_plasma_frequency_eV": 3.32, "highest_plasma_frequency_eV": 5.03, "resistivity_times_mean_free_path_along_best_axis_1e-16_ohm_m2": 8.9, "resistivity_times_mean_free_path_along_worst_axis_1e-16_ohm_m2": 15.9}, "structure": {"cell": {"a": 3.451, "b": 6.102, "c": 8.371}, "sites": [["Y", "2a", 0, 0, 0], ["Ni", "2d", 0.5, 0, 0.5], ["Ni", "8l", 0, 0.1911, 0.3407], ["B", "4j", 0.5, 0, 0.2624]], "relaxed_in": "r²SCAN", "starting_structure": "a calculated one from the Alexandria database"}, "ground_state": {"method": "r²SCAN", "program": "dft", "energy_above_hull_meV_per_atom": 19, "magnetic_order": "none"}, "notes_on_the_results": {"notes": ["The plasma frequency is 5.03 eV along b, 4.34 along a and 3.32 along c, with a root mean square of 4.29. On their own k-mesh, these sums have 0.49 states per eV and atom at the Fermi level.", "The resistivity times λ is 8.90 × 10⁻¹⁶ Ω m² along b, 11.2 along a and 15.9 along c, with a harmonic mean of 11.3."]}, "run_times": {"this_property": ["r²SCAN single point with band energies (8 atoms, 576 k-points, bands at 144 k-points): 23 s on 4 vCPUs (AMD EPYC).", "r²SCAN single point with band energies, 2 runs (8 atoms, 576 k-points): 10 s (bands at 356 k-points) and 10 s (bands at 320 k-points) on 16 vCPUs (AMD EPYC).", "BoltzTraP2, band interpolation and Boltzmann transport, 2 runs (8 atoms): 4 s (5 bands, 144 irreducible k-points) and 5 s (6 bands, 356 irreducible k-points) on 4 vCPUs (AMD EPYC).", "Together these used 7.5 vCPU-minutes."]}}